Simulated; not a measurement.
{"formula": "Nd2Te3", "space_group": "Pnma", "property": "lattice thermal conductivity", "of": {"temperature_K": 300}, "method": {"name": "the phonons' Boltzmann equation with three-phonon, four-phonon and isotope scattering, and wave-like tunnelling between branches, on forces from r²SCAN+rVV10", "program": "Our DFT code, phono3py 4.13 and FourPhonon 1.3, with our own scripts for the force constants", "known_error": "In our test of r²SCAN near 300 K on 44 crystals that are bonded in three dimensions, it lay typically 13% above single crystals' measured values and 50% above polycrystals', and one in ten was off by a factor of 2."}, "notes": ["The conductivity is a mean over directions, for the perfect lattice as it is at 0 K, whether or not that survives to this temperature.", "The force constants were fitted to the forces in 70 randomly displaced supercells, without the long-range forces of Born charges, for which the crystal's gap in r²SCAN+rVV10 is too narrow.", "The strongest bonds set the cubic forces' share, which says little of a loosely held atom.", "The carriers' medians are weighted by the heat that each mode carries, and that of the free path needn't be the product of the other two. These medians follow whichever modes still carry the heat, so more scattering can raise them.", "Branches are counted from the lowest at each wavevector.", "The phonons' mesh has 325 wavevectors, and a listed mode's share of the heat is that of all its equivalent wavevectors together. The modes nearest Γ also stand for the longer waves that the mesh misses, so their shares, and those of the lowest frequencies, depend on the mesh.", "Tunnelling between branches is in the conductivity, and is left out of the shares of the heat and of the medians.", "The 4f levels of Nd, which scatter phonons and hold heat in a real crystal, are left out.", "An element's sites are numbered in the order in which the structure lists them.", "Wavevectors q are in the reciprocal axes of the conventional cell.", "Our tests of these vibrations against measurement had no crystal with a partly filled 4f shell in the core.", "The values leave out spin–orbit coupling.", "The remaining notes are on the crystal's structure and ground state.", "Nd is calculated as trivalent, with its 4f electrons held in the core, so their moment and levels are left out. Its PAW file is pslibrary's, regenerated with an added f projector that was set by agreement with VASP.", "The ground state leaves out spin–orbit coupling, which may narrow or close its gap.", "Without spin–orbit coupling, a narrow gap in r²SCAN+rVV10 of a compound of Sb, Te, Hg or Tl can be too wide as well as too narrow."], "caution": "The crystal's structure or ground state is in some doubt; see the notes after the results.", "values": {"conductivity_W_per_m_K": 2.0, "conductivity_by_axis_W_per_m_K": {"a": 1.8, "b": 2.6, "c": 1.5}, "isotopically_pure_conductivity_W_per_m_K": 2.0, "conductivity_in_100_nm_grains_W_per_m_K": 1.5, "conductivity_by_axis_within_one_100_nm_grain_W_per_m_K": {"a": 1.4, "b": 2.0, "c": 1.1}, "frequency_below_which_heat_is_carried_in_100_nm_grains_cm-1": {"50%": 51, "90%": 113}, "percent_of_heat_by_the_lowest_three_branches_in_100_nm_grains": 37, "lattice_thermal_diffusivity_mm2_per_s": 1.6, "isochoric_heat_capacity_MJ_per_m3_K": 1.25, "heat_carriers": {"median_free_path_nm": 16, "median_speed_km_per_s": 1.6, "median_lifetime_ps": 9.8, "percent_of_heat_capacity_that_carries_half_the_heat": 2.2}, "frequency_below_which_heat_is_carried_cm-1": {"50%": 44, "90%": 108}, "percent_of_heat_by_frequency_cm-1": {"0 to 20": 15, "20 to 40": 31, "40 to 60": 21, "60 to 80": 14, "80 to 100": 7, "100 to 120": 7, "120 to 140": 3, "over 140": 2}, "percent_of_heat_by_branch": {"1": 17, "2": 14, "3": 17, "4": 4, "5": 4, "6": 3, "7 to 60": 41}, "modes_that_carry_the_most_heat": [{"branch": 3, "at": "q = (0, 1/13, 0)", "equivalent_wavevectors": 2, "frequency_cm-1": 21, "speed_km_per_s": 3.6, "lifetime_ps": 66, "percent_of_heat": 3.7}, {"branch": 3, "at": "q = (1/5, 1/13, 0)", "equivalent_wavevectors": 4, "frequency_cm-1": 30, "speed_km_per_s": 3.6, "lifetime_ps": 22, "percent_of_heat": 2.0}, {"branch": 3, "at": "q = (1/5, 0, 0)", "equivalent_wavevectors": 2, "frequency_cm-1": 21, "speed_km_per_s": 3.8, "lifetime_ps": 36, "percent_of_heat": 2.0}, {"branch": 3, "at": "q = (0, 0, 1/5)", "equivalent_wavevectors": 2, "frequency_cm-1": 18, "speed_km_per_s": 3.2, "lifetime_ps": 43, "percent_of_heat": 1.8}, {"branch": 3, "at": "q = (0, 1/13, 1/5)", "equivalent_wavevectors": 4, "frequency_cm-1": 29, "speed_km_per_s": 3.6, "lifetime_ps": 18, "percent_of_heat": 1.6}, {"branch": 1, "at": "q = (1/5, 1/13, 1/5)", "equivalent_wavevectors": 8, "frequency_cm-1": 18, "speed_km_per_s": 1.9, "lifetime_ps": 34, "percent_of_heat": 1.5}, {"branch": 1, "at": "q = (0, 1/13, 1/5)", "equivalent_wavevectors": 4, "frequency_cm-1": 14, "speed_km_per_s": 1.8, "lifetime_ps": 64, "percent_of_heat": 1.4}, {"branch": 3, "at": "q = (1/5, 0, 1/5)", "equivalent_wavevectors": 4, "frequency_cm-1": 28, "speed_km_per_s": 3.4, "lifetime_ps": 17, "percent_of_heat": 1.3}], "heat_capacity_weighted_anharmonic_linewidth_percent_of_frequency": 1.1, "cubic_forces_at_classical_thermal_displacements_percent_of_harmonic": 18, "four_phonon_percent_of_heat_carrying_phonons_scattering": 8, "tunnelling_percent_of_conductivity": 10}, "structure": {"cell": {"a": 12.294, "b": 4.411, "c": 11.982}, "sites": [["Nd", "4c", 0.0166, 0.25, 0.1874], ["Nd", "4c", 0.1961, 0.25, 0.4985], ["Te", "4c", 0.1193, 0.25, 0.9428], ["Te", "4c", 0.2748, 0.25, 0.1982], ["Te", "4c", 0.4569, 0.25, 0.8764]], "relaxed_in": "r²SCAN+rVV10", "starting_structure": "a measured one from the Crystallography Open Database"}, "ground_state": {"method": "r²SCAN+rVV10", "program": "our DFT code", "energy_above_hull_meV_per_atom": 0, "magnetic_order_without_4f_moments": "none"}, "notes_on_the_results": {"notes": ["The conductivity would be 8% higher without four-phonon scattering, and unchanged in the relaxation-time approximation.", "Our own correction for the longest sound waves, which phono3py's mesh samples poorly, gives 10% of the conductivity.", "The grains' walls are taken to scatter every phonon. The conductivity in grains includes 0.19 W/(m K) of tunnelling, which was calculated again with the walls' scattering added to the modes' widths. The values by axis within one grain include tunnelling.", "Tunnelling isn't calculated again for the mean values without four-phonon scattering and with one isotope of each element, but is held at 0.19 W/(m K).", "By the fitted force constants, the lowest optical mode at Γ is 38 cm⁻¹, with 52% of its kinetic energy on Nd (44% on Nd2) and 48% on Te (31% on Te2); and the lowest mode of the waves that double the cell, at q = (1/2, 0, 0), is 26 cm⁻¹, moving the atoms mostly along c, with 55% of its kinetic energy on Te (19% on Te2 and 18% on Te1) and 45% on Nd (26% on Nd2 and 20% on Nd1). Under 40 cm⁻¹ the fit can be off by tens of cm⁻¹, and can hide a weak instability. A mode can be low because its atoms are heavy, so these shares needn't show which atom is held most loosely.", "A separate calculation of its harmonic spectrum, by frozen waves, found no imaginary mode at its own wavevectors.", "The remaining notes are on the crystal's structure and ground state.", "Learned potentials relaxed some other structures of this formula and put them higher, and DFT didn't calculate them, so one may still be lower.", "A further run in VASP shows that spin–orbit coupling may open, close or invert a gap in the ground state."]}, "run_times": {"this_property": ["Drawing of randomly displaced supercells: 2 s on 4 vCPUs (Intel Xeon).", "Our DFT code, r²SCAN+rVV10 single point, 74 runs: from 35 s (80 atoms, 6 k-points) to 6.8 min (100 atoms, 18 k-points) on 16 vCPUs, summing to 2.6 h.", "phono3py and FourPhonon, phonon Boltzmann transport with three-phonon scattering and randomly sampled four-phonon processes, after a fit of force constants to given forces (20 atoms, 325 three-phonon q-points): 3.1 min on 16 vCPUs (Intel Xeon).", "Together these used 42 vCPU-hours."]}}